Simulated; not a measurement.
{"formula": "Zr3CoZn", "space_group": "C2/m", "property": "relaxed structure and formation energy", "method": {"name": "r²SCAN", "program": "dft", "known_error": "On alloys and other crystals with few anions or none in our tests, it missed measured formation enthalpies by 0.05 eV per atom and volumes by 1.5% on average. Its competing phases and elements may have used any of our builds. Put on one zero, their energies agreed within 0.13 meV per atom in nine of ten, but about one magnetic run in fifty ended in another state."}, "notes": ["A learned potential took the relaxation's first steps, and DFT finished it. No distortion of lower symmetry was looked for, except any that an order of spins or orbitals brings, so the crystal may be unstable against one.", "The hull is built from a list of measured and predicted phases of these elements, in the same method. Most of those were relaxed by a learned potential and then loosely by DFT, which in a few left the potential's cell as it was.", "In our tests the cohesive energies of 22 transition metals missed by 0.4 eV per atom on average, and a compound carries its elements' errors in proportion.", "The states at the Fermi level are averaged over about 0.1 eV.", "A label such as Zr1 counts that element's sites, in the structure's order.", "The formation energy is relative to ω-Zr (lower in r²SCAN than its usual form), ferromagnetic fcc Co (lower in r²SCAN than its usual form) and hcp Zn.", "Our list of phases has no other structure of this formula, so none was compared.", "r²SCAN puts the magnetic metals Cr, Fe and Co too low in energy beside many of their compounds, so one that has been made can seem unstable, most of all where that element is among its competing phases. In our tests, the formation energies of CoSb, Co₂P, Zr₂Co, HfCo₂, FeGe, FeSi and Cr₃Si lay about 0.1 to 0.2 eV per atom above measured ones, but those of Pt's alloys with Cr or Fe (CrPt₃, FePt, FePt₃ and Fe₃Pt) lay about as far below."], "values": {"formation_energy_eV_per_atom": -0.142, "energy_above_hull_meV_per_atom": 114, "cohesive_energy_eV_per_atom": 4.8, "band_gap_eV": 0.0, "states_at_fermi_level_per_eV_per_atom": 1.05, "unenhanced_sommerfeld_coefficient_mJ_per_K2_per_mol_of_atoms": 2.49, "density_g_per_cm3": 6.92, "volume_Å3_per_atom": 19.09, "magnetic_order": "none", "dimensions_of_bonding": 3, "is_polar": false, "nearest_neighbours_Å": {"Co–Co": 2.44, "Zn–Zn": 2.45, "Zr–Co": 2.46}, "neighbours": {"Zr1": "2 Co at 2.46 Å (93° apart), 2 Zn at 2.79 Å and 9 Zr at 3.06 to 3.49 Å", "Zr2": "2 Co at 2.65 Å (55° apart), 4 Zn (2 at 3.03 and 2 at 3.04 Å) and 8 Zr at 3.26 to 3.67 Å", "Zr3": "4 Co (2 at 2.62 and 2 at 3.12 Å, the nearest two 55° apart), 2 Zn at 2.95 Å and 10 Zr at 3.06 to 3.67 Å", "Co": "1 Co at 2.44 Å and 8 Zr (6 at 2.46 to 2.65 and 2 at 3.12 Å)", "Zn": "1 Zn at 2.45 Å and 8 Zr at 2.79 to 3.04 Å"}, "shortest_distances_of_other_pairs_Å": {"Co–Zn": 3.83}, "lowest_mixture_of_other_formulas": [{"formula": "ZrCo", "space_group": "Pm-3m", "share_of_atoms": 0.4, "formation_energy_eV_per_atom": -0.318, "structure_is_from": "the Materials Project"}, {"formula": "ZrZn", "space_group": "Pm-3m", "share_of_atoms": 0.4, "formation_energy_eV_per_atom": -0.322, "structure_is_from": "the Materials Project"}, {"formula": "Zr", "share_of_atoms": 0.2}], "energy_above_that_mixture_meV_per_atom": 114}, "structure": {"cell": {"a": 9.187, "b": 6.009, "c": 7.662, "beta": 115.5}, "sites": [["Zr", "4i", 0.0217, 0, 0.2316], ["Zr", "4i", 0.2964, 0, 0.6818], ["Zr", "4i", 0.3071, 0, 0.1193], ["Co", "4g", 0, 0.2971, 0], ["Zn", "4h", 0, 0.2962, 0.5]], "relaxed_in": "r²SCAN", "before_relaxation": {"source": "a calculated one from the Alexandria database", "space_group": "C2/m", "cell": {"a": 9.134, "b": 6.029, "c": 7.803, "beta": 116}, "sites": [["Zr", "4i", 0.0229, 0, 0.2345], ["Zr", "4i", 0.2959, 0, 0.6802], ["Zr", "4i", 0.3061, 0, 0.119], ["Co", "4g", 0, 0.296, 0], ["Zn", "4h", 0, 0.2951, 0.5]]}}, "notes_on_the_results": {"notes": ["No lower state came from starting with parallel or opposed spins."]}, "run_times": {"relaxation_and_ground_state": ["The learned potential PET-OMat, first guess at the structure, which DFT may not use (10 atoms): 14 s on 4 vCPUs (AMD EPYC).", "r²SCAN single point, 4 runs (10 atoms): from 11 s (245 k-points, light settings) to 17 s (60 k-points, spin-polarised) on 4 vCPUs (AMD EPYC), summing to 58 s.", "r²SCAN single point, 10 runs: from 7 s (10 atoms, 324 k-points, light settings) to 51 s (20 atoms, 150 k-points, spin-polarised, light settings) on 16 vCPUs, summing to 4.4 min.", "r²SCAN relaxation (10 atoms, 192 k-points, 6 steps): 17 s on 16 vCPUs (AMD EPYC).", "r²SCAN single point with band energies (10 atoms, 245 k-points, bands at 320 k-points): 14 s on 16 vCPUs (AMD EPYC).", "Together these used 84 vCPU-minutes."]}}